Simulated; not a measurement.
{"formula": "Zn5Al", "space_group": "Amm2", "property": "plasma frequency and Fermi velocity", "method": {"name": "r²SCAN", "program": "The DFT code and BoltzTraP2 26.3.1", "known_error": "In our tests on 28 metals, its plasma frequencies missed the measured ones by 13% in the median and were mostly too high, most of all in the magnets Fe and FeSn, at 1.7 and 2.6 times the measured."}, "notes": ["BoltzTraP2 interpolated the bands from 2547 irreducible k-points. The sums over the Fermi surface are at 300 K, without spin–orbit coupling. The plasma frequency is Drude's, unscreened. All electrons are taken to have one mean free path λ, which isn't calculated. Correlations that make electrons heavier are left out."], "caution": "The crystal's structure or ground state is in some doubt; see the notes after the results.", "structure": {"cell": {"a": 5.021, "b": 2.639, "c": 13.525}, "sites": [["Zn", "2a", 0, 0, 0], ["Zn", "2a", 0, 0, 0.333], ["Zn", "2a", 0, 0, 0.6662], ["Zn", "2b", 0.5, 0, 0.2222], ["Zn", "2b", 0.5, 0, 0.5586], ["Al", "2b", 0.5, 0, 0.8904]], "relaxed_in": "r²SCAN", "starting_structure": "a calculated one from the Alexandria database"}, "values": {"plasma_frequency_eV": 8.19, "rms_fermi_velocity_1e5_m_per_s": 12.3, "resistivity_times_mean_free_path_1e-16_ohm_m2": 9.81, "lowest_plasma_frequency_eV": 6.81, "highest_plasma_frequency_eV": 10.07, "resistivity_times_mean_free_path_along_best_axis_1e-16_ohm_m2": 7.49, "resistivity_times_mean_free_path_along_worst_axis_1e-16_ohm_m2": 12.7}, "ground_state": {"method": "r²SCAN", "program": "dft", "energy_above_hull_meV_per_atom": 43, "magnetic_order": "none"}, "notes_on_the_results": {"notes": ["The plasma frequency is 10.07 eV along a, 7.32 along b and 6.81 along c, with a root mean square of 8.19. On their own k-mesh, these sums have 0.25 states per eV and atom at the Fermi level.", "The resistivity times λ is 7.49 × 10⁻¹⁶ Ω m² along a, 10.7 along b and 12.7 along c, with a harmonic mean of 9.81.", "The remaining notes are on the crystal's structure and ground state.", "Another structure of this formula, one from Alexandria in space group P4/mmm, lies 11 meV per atom below the crystal."]}, "run_times": {"this_property": ["r²SCAN single point with band energies, 4 runs (6 atoms, 540 k-points): from 39 s (bands at 156 k-points) to 71 s (bands at 320 k-points) on 4 vCPUs (Intel Xeon), summing to 3.7 min.", "r²SCAN single point with band energies, 5 runs (6 atoms, 540 k-points): from 7 s (bands at 390 k-points) to 11 s (bands at 849 k-points) on 16 vCPUs (AMD EPYC), summing to 46 s.", "BoltzTraP2, band interpolation and Boltzmann transport, 4 runs (6 atoms, 6 bands): from 14 s (156 irreducible k-points) to 68 s (2,547 irreducible k-points) on 4 vCPUs (AMD EPYC), summing to 2.0 min.", "Together these used 35 vCPU-minutes."]}}